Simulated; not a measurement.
{"series": "Exchange of hydroxide, oxide or water for HF, to give Ge(IV) with 5 × fluoride, at a net charge of q", "what_changes": "the net charge q, by protons", "about": "These values are gathered from the members' own records, and the series may have further members that aren't given here. A pair of members is compared in the methods that have both. The methods disagree on it if two put it in opposite orders, each by more than any stated margin, and it's otherwise too close to tell if one is within that margin. Signs are counted likewise. A percentage is null where the mean size is within the margin. Agreement between methods doesn't show that they're right.", "quantities": [{"quantity": "log₁₀ K of exchange, with 12 outer waters", "methods_and_checks": ["Single points in def2-TZVPD and SMD water, with any CCSD(T) in a local approximation (DLPNO) and near its basis limit, on B3LYP-D4's structures and vibrations of the lowest forms that a learned potential proposed, at 25 °C. Any CCSD(T) has ωB97M-V's outer waters. All methods share their arrangements, which scatter by about 6 kJ/mol a solute, so small differences between members may be chance. We found too few measured constants of this sort to check it. As a rough guide, this is the check of our binding constants. Against 553 binding constants that were measured, or follow from measured constants, ωB97M-V's values with 12 outer waters were 2.5 powers of ten off on average (50% of their mean size), with a mean error of +1.8."], "members": [{"member": "q = −1", "note": "[GeF₄(OH)(H₂O)]⁻ + HF ⇌ [GeF₅(H₂O)]⁻ + H₂O.", "ωB97M-V": 4.0, "PBE0-D3(BJ)": 4.3, "r²SCAN-D4": 3.3, "CCSD(T)": 3.6}, {"member": "q = −2", "note": "[GeF₄(OH)₂]²⁻ + HF ⇌ [GeF₅(OH)]²⁻ + H₂O.", "ωB97M-V": 6.0, "PBE0-D3(BJ)": 5.2, "r²SCAN-D4": 5.0, "CCSD(T)": 5.6}], "agreement": {"margin": 0.5, "all methods": {"on_each_member's_sign": {"agree": 2, "disagree": 0}, "on_each_pair's_order": {"agree": 1, "disagree": 0}}, "PBE0-D3(BJ) against ωB97M-V": {"on_each_member's_sign": {"agree": 2, "disagree": 0}, "on_each_pair's_order": {"agree": 1, "disagree": 0}, "mean_difference": -0.25, "mean_absolute_difference_as_percent_of_the_mean_size": 11.0, "mean_absolute_difference_in_changes_between_members_as_percent_of_their_mean_size": 55.0}, "r²SCAN-D4 against ωB97M-V": {"on_each_member's_sign": {"agree": 2, "disagree": 0}, "on_each_pair's_order": {"agree": 1, "disagree": 0}, "mean_difference": -0.85, "mean_absolute_difference_as_percent_of_the_mean_size": 17.0, "mean_absolute_difference_in_changes_between_members_as_percent_of_their_mean_size": 15.0}, "CCSD(T) against ωB97M-V": {"on_each_member's_sign": {"agree": 2, "disagree": 0}, "on_each_pair's_order": {"agree": 1, "disagree": 0}, "mean_difference": -0.4, "mean_absolute_difference_as_percent_of_the_mean_size": 8.0, "mean_absolute_difference_in_changes_between_members_as_percent_of_their_mean_size": 0.0}}}, {"quantity": "log₁₀ K of exchange, with no outer waters", "methods_and_checks": ["Single points in def2-TZVPD and SMD water, with any CCSD(T) in a local approximation (DLPNO) and near its basis limit, on B3LYP-D4's structures and vibrations of the lowest forms that a learned potential proposed, at 25 °C. Each species' form was chosen by ωB97M-V, allowing for outer waters, and so needn't be its lowest without them, or in another method. We found too few measured constants of this sort to check it. As a rough guide, this is the check of our binding constants. Against 553 binding constants that were measured, or follow from measured constants, ωB97M-V's values with no outer waters were 9.3 powers of ten off on average (185% of their mean size), with a mean error of +9.3."], "members": [{"member": "q = −1", "note": "[GeF₄(OH)(H₂O)]⁻ + HF ⇌ [GeF₅(H₂O)]⁻ + H₂O.", "ωB97M-V": 6.8, "PBE0-D3(BJ)": 6.7, "r²SCAN-D4": 7.3, "LC-ωPBE-D3(BJ)": 7.0, "CCSD(T)": 6.4}, {"member": "q = −2", "note": "[GeF₄(OH)₂]²⁻ + HF ⇌ [GeF₅(OH)]²⁻ + H₂O.", "ωB97M-V": 9.4, "PBE0-D3(BJ)": 9.4, "r²SCAN-D4": 9.8, "LC-ωPBE-D3(BJ)": 9.7, "CCSD(T)": 9.1}], "agreement": {"margin": 0.5, "all methods": {"on_each_member's_sign": {"agree": 2, "disagree": 0}, "on_each_pair's_order": {"agree": 1, "disagree": 0}}, "PBE0-D3(BJ) against ωB97M-V": {"on_each_member's_sign": {"agree": 2, "disagree": 0}, "on_each_pair's_order": {"agree": 1, "disagree": 0}, "mean_difference": -0.05, "mean_absolute_difference_as_percent_of_the_mean_size": 0.6, "mean_absolute_difference_in_changes_between_members_as_percent_of_their_mean_size": 3.8}, "r²SCAN-D4 against ωB97M-V": {"on_each_member's_sign": {"agree": 2, "disagree": 0}, "on_each_pair's_order": {"agree": 1, "disagree": 0}, "mean_difference": 0.45, "mean_absolute_difference_as_percent_of_the_mean_size": 5.6, "mean_absolute_difference_in_changes_between_members_as_percent_of_their_mean_size": 3.8}, "LC-ωPBE-D3(BJ) against ωB97M-V": {"on_each_member's_sign": {"agree": 2, "disagree": 0}, "on_each_pair's_order": {"agree": 1, "disagree": 0}, "mean_difference": 0.25, "mean_absolute_difference_as_percent_of_the_mean_size": 3.1, "mean_absolute_difference_in_changes_between_members_as_percent_of_their_mean_size": 3.8}, "CCSD(T) against ωB97M-V": {"on_each_member's_sign": {"agree": 2, "disagree": 0}, "on_each_pair's_order": {"agree": 1, "disagree": 0}, "mean_difference": -0.35, "mean_absolute_difference_as_percent_of_the_mean_size": 4.3, "mean_absolute_difference_in_changes_between_members_as_percent_of_their_mean_size": 3.8}}}, {"quantity": "the product's shortest bond from the centre to that ligand, in Å", "methods_and_checks": ["B3LYP-D4 in C-PCM water, with no outer waters. Each species' form was chosen by ωB97M-V, allowing for outer waters, and so needn't be its lowest without them, or in another method."], "members": [{"member": "q = −1", "note": "In [GeF₅(H₂O)]⁻.", "B3LYP-D4": 1.8}, {"member": "q = −2", "note": "In [GeF₅(OH)]²⁻.", "B3LYP-D4": 1.842}]}]}